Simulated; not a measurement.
{"formula": "Na2PbF6", "space_group": "P-31m", "property": "band gap", "method": {"name": "HSE06, without phonons or spin–orbit coupling, but for the values that name the coupling", "program": "dft"}, "notes": ["The change that spin–orbit coupling makes to the gap is from HSE06 made self-consistent with it."], "values": {"band_gap_eV": 5.65, "gap_type": "indirect", "valence_top_at": "M", "conduction_bottom_at": "Γ", "least_direct_gap_eV": 5.68, "least_direct_gap_at": "Γ", "band_gap_with_spin_orbit_eV": 5.66, "least_direct_gap_with_spin_orbit_eV": 5.71}, "structure": {"cell": {"a": 5.526, "c": 4.836}, "sites": [["Na", "2c", "1/3", "2/3", 0], ["Pb", "1b", 0, 0, 0.5], ["F", "6k", 0.3089, 0, 0.2543]], "relaxed_in": "r²SCAN", "starting_structure": "a calculated one, made by putting other elements into a structure from the Materials Project or the Crystallography Open Database and relaxing it with the learned potential PET-OMat"}, "ground_state": {"method": "r²SCAN", "program": "dft", "energy_above_hull_meV_per_atom": 0, "band_gap_eV": 4.17, "band_gap_with_spin_orbit_eV": 4.19, "magnetic_order": "none"}, "notes_on_the_results": {"on_the_method": {"known_error": "In our tests on ten ionic halides to which it gave 4 to 6 eV, HSE06 was 1.1 to 2.6 eV narrower than the measured band gap."}}, "run_times": {"this_property": ["HSE06 single point (9 atoms, 4×4×4 k-mesh): 6 s on 16 vCPUs (AMD EPYC).", "HSE06 single point with band energies (9 atoms, 36 k-points, bands at 1 k-point): 7 s on 16 vCPUs (AMD EPYC).", "HSE06+SOC single point with band energies (9 atoms, 36 k-points, bands at 1 k-point): 38 s on 16 vCPUs (Intel Xeon).", "Together these used 14 vCPU-minutes."]}}